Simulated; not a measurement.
{"subject": "Segregation of Mo to the coincidence interface of Ru(0001) with Ti-terminated TiN(111)", "series": ["Guests at the coincidence interface of Ru(0001) with Ti-terminated TiN(111), in which the guest changes", "Mo at the interfaces of Ru (hcp), in which the other material or the faces that meet changes"], "method": "Plane-wave PAW r²SCAN, at a cutoff of 510 eV, with no spin–orbit coupling, zero-point energy or entropy. The periodic cell has 187 sites and one guest for every 1.01 nm² of the interface, 10.8 Å from its images. Its size is fixed, and its second interface, whose atoms are held, is 12.9 Å away across the Ru. The learned potential PET-MAD proposed forms at the interface from 27 starts. r²SCAN relaxed 7 of those forms, mostly the likeliest to be lowest. The perfect crystal, in a cell of 96 sites, was searched likewise. The starts had the guest both on sites and in holes, and an atom that it replaces goes to the perfect crystal. A guest beside a vacancy wasn't tried, and a large one may lie lower there. Nor was it tried on the sites of the TiN or inside that, where it may lie lower. Relaxations ran to 0.015 eV/Å, looser than the program's default, on 4 k-points with a Gaussian smearing of 0.25 eV. Each energy is a single point on 25 k-points, at a smearing of 0.15 eV, with a search for lower electronic states, extrapolated to no smearing. In those the program solves a few k-points and interpolates to the rest, which isn't its default, and the search's trials take a coarser mesh. The other cells' meshes are about as dense. The other methods are such single points on r²SCAN's lowest structures, scaled to their own volume of Ru: PBEsol (480 eV, lengths × 0.9954) and RPBE (480 eV, lengths × 1.0116). Neighbours are an element's atoms up to 1.25 times as far as its nearest. A segregation energy is a form's energy less that of the guest's lowest form in the perfect crystal, so a negative one means that the interface binds it. Whether the guest would dissolve or precipitate isn't tested.", "known_errors": "In our tests on 6 cases at interfaces, twice the area moved the lowest segregation energy by 0.04 eV on average (8% of the mean size, and at most 0.11 eV), and the change in the work of separation by 0.07 eV on average (8% of the mean size, and at most 0.18 eV). Harder searches on other potentials found a form over 0.05 eV lower, in the bulk or at the interface, in none of 20 random cases, and on the faces in 4 of 20. None of those tests had a compound wire or SiO2. ", "lab_check": "Too few measurements could be compared to pass or fail our segregation energies at interfaces. Against the only one, a loosely measured enthalpy at Al's interface with Al₂O₃, r²SCAN bound the guest too weakly, by 57% of the measured size.", "clean_interface": {"method": "r²SCAN", "surface_cells_of_wire_and_partner": [16, 13], "angle_between_their_shortest_lattice_vectors_deg": 13.9, "wire_strain_percent": 0, "partner_principal_strains_percent": [0.3, 0.3], "wire_thickness_A": 12.9, "partner_thickness_A": 9.5, "wire_atoms_in_a_full_layer": 16, "wire_atoms_added_at_the_interface": 0, "wires_outer_layers": [{"atoms": 16, "spacing_from_the_partners_first_layer_A": 2.24}], "pairs_across_the_interface": {"Ru-N": {"shortest_A": 3.45}, "Ru-Ti": {"shortest_A": 2.41, "within_3.67_A": {"pairs_per_nm2": 53.3, "mean_A": 2.99}}}, "work_of_separation_J_m2": 5.19, "work_of_parting_one_layer_within_the_wire_J_m2": 4.95, "found_by": "learned potentials' searches over translations and the number of the wire's atoms, with the lowest forms relaxed in r²SCAN. The orientation and termination were chosen, and the interface was kept sharp."}, "in_the_perfect_crystal": [{"form": "in place of Ru", "r²SCAN": {"site_without_the_guest": {"neighbours": "12 Ru at a mean 2.67 Å", "Voronoi_volume_A3": 13.5}, "guest_to_neighbours_A": {"Ru": [2.65, 2.65, 2.65, 2.65, 2.65, 2.65, 2.72, 2.72, 2.72, 2.72, 2.72, 2.72]}, "guest_Voronoi_volume_A3": 13.7, "largest_move_of_the_host_A": 0.02, "guest_Bader_charge_e": 0.85, "guest_Hirshfeld_moment_muB": 0.0}, "PBEsol": {"guest_Hirshfeld_moment_muB": 0.0}, "RPBE": {"guest_Hirshfeld_moment_muB": 0.0}}], "at_the_interface": [{"form": "in place of Ru, 3.2 Å from the plane", "such_places_per_nm2": 0.99, "r²SCAN": {"site_without_the_guest": {"neighbours": "12 Ru at a mean 2.67 Å", "Voronoi_volume_A3": 13.5}, "guest_to_neighbours_A": {"Ru": [2.63, 2.64, 2.64, 2.69, 2.69, 2.69, 2.71, 2.71, 2.71, 2.71, 2.71, 2.71]}, "guest_Voronoi_volume_A3": 13.7, "largest_move_of_the_host_A": 0.03, "guest_Bader_charge_e": 0.86, "guest_Hirshfeld_moment_muB": 0.0, "segregation_energy_eV": -0.11}, "PBEsol": {"guest_Hirshfeld_moment_muB": 0.0}, "RPBE": {"guest_Hirshfeld_moment_muB": 0.0}}, {"form": "in place of Ru, 3.2 Å from the plane", "such_places_per_nm2": 2.96, "r²SCAN": {"site_without_the_guest": {"neighbours": "12 Ru at a mean 2.67 Å", "Voronoi_volume_A3": 13.5}, "guest_to_neighbours_A": {"Ru": [2.6, 2.65, 2.66, 2.67, 2.68, 2.7, 2.7, 2.7, 2.71, 2.71, 2.72, 2.73]}, "guest_Voronoi_volume_A3": 13.7, "largest_move_of_the_host_A": 0.04, "guest_Bader_charge_e": 0.86, "guest_Hirshfeld_moment_muB": 0.0, "segregation_energy_eV": -0.1}}, {"form": "in place of Ru, 3.2 Å from the plane", "such_places_per_nm2": 2.96, "r²SCAN": {"site_without_the_guest": {"neighbours": "12 Ru at a mean 2.67 Å", "Voronoi_volume_A3": 13.5}, "guest_to_neighbours_A": {"Ru": [2.64, 2.64, 2.65, 2.66, 2.66, 2.7, 2.71, 2.71, 2.71, 2.71, 2.71, 2.73]}, "guest_Voronoi_volume_A3": 13.7, "largest_move_of_the_host_A": 0.04, "guest_Bader_charge_e": 0.86, "guest_Hirshfeld_moment_muB": 0.0, "segregation_energy_eV": -0.08}}, {"form": "in place of Ru, 3.2 Å from the plane", "such_places_per_nm2": 2.96, "r²SCAN": {"site_without_the_guest": {"neighbours": "12 Ru at a mean 2.67 Å", "Voronoi_volume_A3": 13.5}, "guest_to_neighbours_A": {"Ru": [2.62, 2.64, 2.66, 2.67, 2.67, 2.68, 2.7, 2.7, 2.72, 2.73, 2.73, 2.73]}, "guest_Voronoi_volume_A3": 13.7, "largest_move_of_the_host_A": 0.06, "guest_Bader_charge_e": 0.86, "guest_Hirshfeld_moment_muB": 0.0, "segregation_energy_eV": -0.03}}, {"form": "in place of Ru, 3.3 Å from the plane", "such_places_per_nm2": 2.96, "r²SCAN": {"site_without_the_guest": {"neighbours": "12 Ru at a mean 2.67 Å", "Voronoi_volume_A3": 13.4}, "guest_to_neighbours_A": {"Ru": [2.58, 2.64, 2.65, 2.65, 2.66, 2.67, 2.7, 2.7, 2.72, 2.72, 2.72, 2.74]}, "guest_Voronoi_volume_A3": 13.6, "largest_move_of_the_host_A": 0.04, "guest_Bader_charge_e": 0.86, "guest_Hirshfeld_moment_muB": 0.0, "segregation_energy_eV": 0.02}}, {"form": "in place of Ru, 3.3 Å from the plane (the tightest site)", "such_places_per_nm2": 2.96, "r²SCAN": {"site_without_the_guest": {"neighbours": "12 Ru at a mean 2.66 Å", "Voronoi_volume_A3": 13.3}, "guest_to_neighbours_A": {"Ru": [2.57, 2.63, 2.63, 2.64, 2.65, 2.67, 2.7, 2.7, 2.72, 2.73, 2.73, 2.73]}, "guest_Voronoi_volume_A3": 13.5, "largest_move_of_the_host_A": 0.06, "guest_Bader_charge_e": 0.85, "guest_Hirshfeld_moment_muB": 0.0, "segregation_energy_eV": 0.02}}, {"form": "in place of Ru, 1.1 Å from the plane (the roomiest site)", "such_places_per_nm2": 2.96, "r²SCAN": {"site_without_the_guest": {"neighbours": "2 Ti at a mean 2.71 Å, 9 Ru at a mean 2.69 Å and 3 N at a mean 3.95 Å", "Voronoi_volume_A3": 14.3}, "guest_to_neighbours_A": {"Ru": [2.57, 2.62, 2.63, 2.66, 2.68, 2.69, 2.74, 2.78, 2.79], "Ti": [2.68, 2.92, 3.32]}, "guest_Voronoi_volume_A3": 14.5, "largest_move_of_the_host_A": 0.04, "guest_Bader_charge_e": 0.36, "guest_Hirshfeld_moment_muB": 0.0, "segregation_energy_eV": 0.28}}], "lowest_form": {"segregation_energy_eV": {"r²SCAN": -0.11, "PBEsol": -0.11, "RPBE": -0.1}, "agreement": "The methods agree on the sign. In r²SCAN, PBEsol and RPBE the interface binds the guest. They span 0.01 eV, or 9% of the largest."}, "cohesion": {"method": "The cell is parted between its two materials by 13 Å of vacuum, with a dipole correction, and relaxed. The change in the work of separation is the guest's energy on the faces less that in its lowest form at the interface (Rice and Wang's measure), so a positive one strengthens it and a negative one embrittles it. This is ideal brittle parting, with no plasticity, and it matters only as far as the guest gathers there. r²SCAN relaxed 4 of the potential's forms on the faces. The two materials stay joined at the cell's second interface.", "lab_check": "This sort missed its lab check, of the sign of a guest's effect on adhesion. With the guest in the lowest form that counted on either face, r²SCAN (in some cases r²SCAN+rVV10) had the right sign in 12 of 13 cases where it lowers a measured adhesion, and in 6 of 11 where it raises one (3 of 11 before we found values on oxides' faces unsound, and stopped counting them). With the guest kept on the wire's face those were 9 of 13 and 9 of 11. Most of the measurements are loose, and a bare face can be far more reactive than a real one.", "doubts": ["Some of these results are doubtful; see the notes after them."], "with_the_guest_on_the_face_of_the_wire": {"form": "in place of Ru, 2.0 Å beneath the outermost plane of the face of Ru", "r²SCAN": {"site_without_the_guest": {"neighbours": "12 Ru at a mean 2.65 Å", "Voronoi_volume_A3": 13.2}, "guest_to_neighbours_A": {"Ru": [2.56, 2.56, 2.56, 2.69, 2.69, 2.69, 2.71, 2.71, 2.71, 2.71, 2.71, 2.71]}, "guest_Voronoi_volume_A3": 13.4, "largest_move_of_the_host_A": 0.02, "guest_Bader_charge_e": 0.92, "guest_Hirshfeld_moment_muB": 0.0, "change_in_work_function_eV": -0.05, "segregation_energy_eV": -0.41}, "PBEsol": {"guest_Hirshfeld_moment_muB": 0.0}, "RPBE": {"guest_Hirshfeld_moment_muB": 0.0}, "change_in_work_of_separation_eV_per_guest": {"r²SCAN": -0.3, "PBEsol": -0.27, "RPBE": -0.28}, "at_this_coverage": {"r²SCAN": {"J_m2": -0.05, "percent_of_the_clean_work": -0.9}}, "agreement": "The methods agree on the sign. In r²SCAN, PBEsol and RPBE it lowers the work of separation of the interface. They span 0.03 eV, or 10% of the largest."}, "with_the_guest_on_the_face_of_the_other_material": {"form": "added, 1.9 Å beyond the outermost plane of the face of TiN", "r²SCAN": {"guest_to_neighbours_A": {"Ti": [2.47, 2.47, 2.66]}, "largest_move_of_the_host_A": 0.08, "guest_Bader_charge_e": -0.87, "guest_Hirshfeld_moment_muB": 1.63, "change_in_work_function_eV": -0.38, "segregation_energy_eV": 2.14}, "PBEsol": {"guest_Hirshfeld_moment_muB": 0.59}, "RPBE": {"guest_Hirshfeld_moment_muB": 0.9}, "change_in_work_of_separation_eV_per_guest": {"r²SCAN": 2.25, "PBEsol": 2.5, "RPBE": 2.13}, "at_this_coverage": {"r²SCAN": {"J_m2": 0.36, "percent_of_the_clean_work": 6.9}}, "agreement": "The methods agree on the sign. In r²SCAN, PBEsol and RPBE it raises the work of this parting, which isn't the easiest. They span 0.37 eV, or 15% of the largest."}, "notes_on_the_results": {"doubts": ["In r²SCAN, PBEsol and RPBE, on the faces, the cell without the guest is magnetic, and the guest can change its moments.", "The clean Ru parts more easily within itself, so this isn't where the joint would break, and its own atoms may also gain by staying on the other face."]}}, "structure": {"about": "The lowest form at the interface, relaxed in r²SCAN, in Å, from the guest outwards. The interface is normal to z.", "cell": [[10.817, 0.0, 0.0], [-5.409, 9.368, 0.0], [5.409, -3.123, 22.366]], "atoms": "Mo 0.00 0.00 0.00; Ru 0.03 -1.58 2.11; Ru -1.39 0.76 2.11; Ru 1.35 0.82 2.11; Ru 0.01 -1.56 -2.19; Ru -1.36 0.78 -2.19; Ru 1.35 0.79 -2.19; Ru 2.71 0.02 -0.07; Ru -1.37 2.33 -0.07; Ru -1.34 -2.35 -0.07; Ru 1.38 -2.33 -0.07; Ru 1.33 2.36 -0.07; Ru -2.71 -0.03 -0.07; Ru 2.78 -1.48 2.07; Ru -0.11 3.15 2.07; Ru -2.68 -1.67 2.07; Ru -2.68 -1.56 -2.19; Ru 2.69 -1.54 -2.19; Ru -0.01 3.10 -2.19; Ti 0.01 0.00 4.28; Ru 0.00 0.00 -4.35; Ru 1.37 -3.89 2.08; Ru 2.68 3.14 2.08; Ru -4.06 0.75 2.08; Ru 1.35 -3.89 -2.19; Ru 2.70 3.11 -2.19; Ru -4.04 0.78 -2.19; Ru 4.06 -2.31 -0.12; Ru -1.35 -3.91 -2.18; Ru -0.03 4.67 -0.12; Ru -2.71 3.12 -2.18; Ru 4.06 0.79 -2.19; Ru -4.03 -2.36 -0.12; Ru -4.06 2.33 -0.06; Ru 4.12 0.82 2.07; Ru -1.36 -3.98 2.07; Ru -2.77 3.17 2.07; Ru -2.70 0.00 -4.37; Ru 1.35 2.34 -4.37; Ru -1.36 2.34 -4.36; Ru 1.35 -2.34 -4.37; Ru -1.35 -2.35 -4.36; Ru 2.71 0.01 -4.36; Ti -2.05 2.12 4.28; Ti -0.80 -2.85 4.28; Ti 2.88 0.72 4.29; Ti -2.91 -0.68 4.30; Ti 0.88 2.86 4.30; Ti 2.05 -2.19 4.30; Ru -5.40 0.00 -0.09; Ru -2.71 4.69 -0.09; N -0.38 1.68 5.46; N -1.25 -1.18 5.46; N 1.66 -0.51 5.46; Ru 4.03 -3.84 1.96; Ru 5.47 -1.57 1.96; Ru 4.04 -3.90 -2.21; Ru 5.42 -1.55 -2.21; Ru -0.01 4.67 -4.33; Ru -4.04 -2.35 -4.33; Ru 4.06 -2.33 -4.33; Ru -4.06 2.35 -4.36; N -3.33 0.99 5.49; N 2.53 2.39 5.49; N 0.82 -3.39 5.49; Ru -5.41 3.12 2.06; Ru -5.41 3.12 -2.18; Ru -1.34 0.79 -6.48; Ru 1.36 0.77 -6.48; Ru -0.01 -1.57 -6.48; Ti 4.90 -1.41 4.30; Ti -5.00 1.46 4.33; Ti 3.78 3.60 4.33; Ti 1.25 -5.08 4.33; Ti -1.66 0.50 6.67; Ti 1.27 1.19 6.67; Ti 0.41 -1.69 6.67; Ru -5.39 0.02 -4.35; Ru -2.72 4.69 -4.35; N 3.74 -2.69 5.43; N -2.49 3.82 5.47; N -2.05 -4.08 5.48; N 4.57 0.25 5.47; Ru -5.40 4.69 -0.06; Ru -2.69 -1.57 -6.45; Ru -0.01 3.12 -6.45; Ru -6.77 2.35 -0.06; Ru 2.71 -1.55 -6.45; Ti 4.19 -4.43 4.30; Ti -2.49 -2.40 6.67; Ti -0.81 3.36 6.67; Ti 3.33 -0.97 6.67; Ru -4.03 0.80 -6.47; Ru -2.71 3.15 -6.47; N 0.01 0.00 7.91; Ru 6.71 -3.95 1.96; Ti 2.50 -3.85 6.66; Ti -3.73 2.65 6.68; Ti -0.42 -4.57 6.68; Ti 4.18 1.91 6.68; Ru 6.76 -3.92 -2.21; N -5.40 3.12 5.51; Ru -6.75 2.34 -4.36; Ru -5.41 4.68 -4.36; N -2.91 -0.71 7.91; N 0.85 2.88 7.91; N 2.08 -2.17 7.91; N -2.06 2.17 7.92; N -0.84 -2.88 7.92; N 2.92 0.71 7.92; Ru -5.38 -1.55 -6.42; Ru -1.37 5.48 -6.42; Ru 0.01 0.00 -8.60; N 6.64 -1.89 5.43; Ru -2.64 -0.04 -8.61; Ru 1.29 2.31 -8.61; Ru 1.36 -2.27 -8.61; Ru -5.40 3.12 -6.50; Ru -1.35 2.37 -8.62; Ru -1.37 -2.36 -8.62; Ru 2.74 -0.01 -8.62; Ti 7.16 -3.54 4.30; Ti 5.42 -3.13 6.63; Ti 6.25 -0.24 6.66; Ti -0.39 1.69 9.15; Ti -1.26 -1.19 9.15; Ti 1.67 -0.50 9.15; N 5.88 -4.80 5.43; Ru -8.12 4.67 -0.09; Ru -6.73 0.77 -6.47; Ru -4.08 5.47 -6.47; N 5.00 -1.45 7.90; N 1.25 -5.05 7.93; Ru -4.03 -2.41 -8.51; Ru -0.06 4.70 -8.51; Ru 4.11 -2.29 -8.51; Ti -3.31 0.97 9.16; Ti 2.51 2.39 9.16; Ti 0.83 -3.36 9.16; Ru -4.03 2.38 -8.63; N 4.17 -4.33 7.90; N 5.84 1.44 7.93; Ru -5.29 -0.03 -8.61; Ru -2.73 4.79 -8.61; Ti 3.75 -2.66 9.15; Ti 4.59 0.23 9.17; Ru -8.10 4.66 -4.35; N -1.65 0.50 10.37; N 1.27 1.18 10.37; N 0.40 -1.69 10.37; Ru -8.10 3.09 -6.47; Ru -6.78 5.44 -6.47; N 3.35 -0.99 10.34; Ti -0.39 1.65 -10.87; Ti -1.23 -1.17 -10.87; Ti 1.64 -0.49 -10.87; Ti 2.92 -5.52 9.16; Ti -5.40 3.12 9.20; Ru -6.73 2.30 -8.63; N 7.08 -3.60 7.90; Ru -5.45 4.68 -8.63; N 2.50 -3.82 10.35; Ti 7.50 -5.29 6.66; N -3.72 2.68 10.39; N -0.46 -4.57 10.39; N 4.20 1.88 10.39; Ti -3.35 1.00 -10.82; Ti 6.66 -1.92 9.15; Ti -2.48 3.79 -10.83; Ti -4.18 -1.82 -10.84; Ti 0.52 4.53 -10.84; Ti 3.67 -2.72 -10.84; Ti 5.84 -4.80 9.15; N 5.42 -3.12 10.32; N 6.27 -0.25 10.35; Ti -5.40 3.12 -10.83; Ti -6.28 0.26 -10.83; Ru -9.46 5.44 -6.42; Ru -8.19 4.60 -8.61; N 4.60 -5.98 10.34; Ti -4.59 5.96 -10.82; Ti 8.74 -4.09 9.17; N 9.16 -5.77 7.93; N 8.30 -2.40 10.34; N 7.48 -5.30 10.35; Ti -8.27 2.40 -10.82; Ti -7.44 5.31 -10.83"}, "run_times": ["relaxations with the learned potential PET-MAD, which propose the guest's sites, 3 runs (96 to 187 atoms): 136 to 164 s each on 16 vCPUs (AMD EPYC).", "r²SCAN relaxation, 5 runs (96 to 187 atoms): 80 to 563 s each on 8 vCPUs (AMD EPYC, Intel Xeon).", "r²SCAN single point, with a search for lower electronic states, in the DFT code, 2 runs (96 atoms): 664 to 874 s each on 8 vCPUs (AMD EPYC).", "PBEsol stresses of the perfect crystal, for its lattice, in the DFT code (2 atoms): 13 s on 16 vCPUs (AMD EPYC).", "PBEsol single point, with a search for lower electronic states, in the DFT code, 2 runs (96 atoms): 578 to 681 s each on 8 vCPUs (AMD EPYC).", "RPBE stresses of the perfect crystal, for its lattice, in the DFT code (2 atoms): 13 s on 16 vCPUs (AMD EPYC).", "RPBE single point, with a search for lower electronic states, in the DFT code, 2 runs (96 atoms): 578 to 588 s each on 8 vCPUs (AMD EPYC).", "r²SCAN relaxation, 8 runs (187 atoms): 293 to 407 s each on 16 vCPUs (AMD EPYC).", "r²SCAN single point, with a search for lower electronic states, in the DFT code, 5 runs (187 atoms): 73 to 123 s each on one H200.", "r²SCAN single point, with a search for lower electronic states, in the DFT code, in which at least one calculation stopped for want of memory (187 atoms): 2,052 s on 16 vCPUs (AMD EPYC).", "r²SCAN single point, with a search for lower electronic states, in the DFT code, 5 runs (187 atoms): 1,909 to 2,860 s each on 16 vCPUs (AMD EPYC, Intel Xeon).", "PBEsol single point, with a search for lower electronic states, in the DFT code, 3 runs (187 atoms): 59 to 81 s each on one H200.", "RPBE single point, with a search for lower electronic states, in the DFT code, 2 runs (187 atoms): 45 to 73 s each on one H200.", "RPBE single point, with a search for lower electronic states, in the DFT code, 3 runs (187 to 188 atoms): 42 to 172 s each on one H100.", "r²SCAN relaxation, 4 runs (187 atoms): 42 to 52 s each on one H200.", "r²SCAN relaxation, in which at least one calculation stopped for want of memory, 2 runs: 1,047 to 1,194 s each on 16 vCPUs (AMD EPYC).", "r²SCAN relaxation, 2 runs (188 atoms): 1,679 to 4,297 s each on 32 vCPUs (AMD EPYC).", "r²SCAN single point, with a search for lower electronic states, in the DFT code (188 atoms): 5,333 s on 32 vCPUs (Intel Xeon).", "PBEsol single point, with a search for lower electronic states, in the DFT code, 2 runs (187 to 188 atoms): 51 to 166 s each on one H100."]}